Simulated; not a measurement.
{"formula": "RbBaZnF6", "space_group": "Imma", "property": "altermagnetism and spin splitting", "method": {"name": "r²SCAN", "program": "dft", "known_error": "Its classing of a given order agreed with a second analysis for all 137 antiferromagnets in our tests, and r²SCAN overstated the largest splitting by 40% in the one metal that we set against photoemission (Yang et al., arXiv:2405.12575)."}, "notes": ["These values belong to the calculated collinear order, which may well not be the real one, and another order would have others.", "The remaining notes are on the crystal's structure and ground state.", "By the formula's charges, its anions' p bands have holes, which r²SCAN tends to spread too far. A real crystal would probably trap those, on single anions or between two, and so have a wider gap.", "r²SCAN can choose the wrong magnetic order, or give one to a crystal that really has none."], "caution": "Some of these results are doubtful; see the notes after them.", "structure": {"cell": {"a": 7.884, "b": 8.306, "c": 9.921}, "sites": [["Rb", "4e", 0, 0.25, 0.5833], ["Ba", "4a", 0, 0, 0], ["Zn", "4c", 0.25, 0.25, 0.25], ["F", "4e", 0, 0.25, 0.1769], ["F", "4e", 0, 0.25, 0.8555], ["F", "16j", 0.2041, 0.0907, 0.3783]], "relaxed_in": "r²SCAN", "starting_structure": "a calculated one from the Alexandria database"}, "values": {"is_altermagnet": true, "largest_spin_moment_within_a_sphere_μB": 0.29, "wave_type": "d", "mean_splitting_in_the_top_1_eV_of_filled_states_eV": 0.004, "mean_splitting_in_the_bottom_1_eV_of_empty_states_eV": 0.015, "largest_splitting_in_those_filled_states_eV": 0.057, "is_clearly_below_other_sorts_of_order": false, "best_other_order_less_best_altermagnet_meV_per_magnetic_atom": 0.5}, "ground_state": {"method": "r²SCAN", "program": "dft", "energy_above_hull_meV_per_atom": 36, "magnetic_order": "antiferromagnetic"}, "notes_on_the_results": {"notes": ["In the calculated order, spins are opposed in all of the Zn–Zn pairs at 3.94 Å. The real crystal's pattern can be another.", "It is an altermagnet, of d-wave type. No translation or inversion takes one spin's atoms to the other's, but a twofold rotation does. So the two spins' bands are split, with a sign that changes across two surfaces through Γ. Of the orders that were searched, the best that isn't an altermagnet lies within 1 meV per Zn of it, which is too close to rank. That compares the best order of each sort on the structure and k-points of the search's rougher runs, and so leaves out what each gains by relaxing. An order that alternates from cell to cell is no altermagnet. For each of the 4 distinct ways to double the cell, the one that is most like this order was also run, with no atom moved from this order's own relaxed structure. The lowest of those, which alternates across the (011) planes, lies 2.9 meV per Zn higher. The energy that is given for the best other order counts the lowest of the doubled cells too.", "The splittings leave out spin–orbit coupling, and are between each band and the same band of the other spin at its k-point. A mean splitting is over a mesh of 251 k-points that is skewed to keep off the planes where symmetry allows no splitting. The largest splitting found in the top 1 eV of the filled states is 0.057 eV, between −0.78 and −0.72 eV from the valence top, at a point near k = (0.38, 0, 0.38). Bands are paired in order of energy, which understates a splitting where they cross. Here k is in the reciprocal axes of the conventional cell."]}, "run_times": {"this_property": ["r²SCAN single point with band energies (18 atoms, 5×5×5 k-mesh, bands at 125 k-points, spin-polarised): 28 s on 16 vCPUs (Intel Xeon).", "r²SCAN single point, 5 runs (spin-polarised): from 9 s (18 atoms, 4×4×4 k-mesh) to 48 s (36 atoms, 32 k-points) on 16 vCPUs, summing to 2.1 min.", "Together these used 42 vCPU-minutes."]}}